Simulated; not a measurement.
{"formula": "LiMgPO4", "space_group": "Pnma", "property": "large polarons", "method": {"name": "r²SCAN, by Fröhlich's model and Feynman's solution of it, from the band masses, the Born charges and the vibrations at Γ", "program": "dft", "known_error": "In our tests on six simple semiconductors and halides, the electrons' coupling lay within 20% of the value that follows from measurements in five (listed by Devreese, arXiv:cond-mat/0004497) and was half of it in CuCl (whose measured phonon we took from memory), and holes, edges of d or f bands and compounds of Pb, Bi or Po weren't tested."}, "notes": ["Masses are in electron masses, at the polar phonons' energy from each band edge, and α is the Fröhlich coupling. The model leaves out short-range forces, which can trap a carrier whatever its α.", "The remaining notes are on the crystal's structure and ground state.", "The gap in r²SCAN is typically 20 to 30% too narrow, by our tests."], "caution": "Some of these results are doubtful; see the notes after them.", "values": {"electron_frohlich_coupling": 2.39, "electron_polaron_binding_meV": 196, "electron_polaron_mass_m_e": 0.83, "hole_frohlich_coupling": 5.89, "hole_polaron_binding_meV": null, "hole_polaron_mass_m_e": null, "mean_longitudinal_polar_phonon_meV": 79}, "structure": {"cell": {"a": 10.118, "b": 5.891, "c": 4.679}, "sites": [["Li", "4a", 0, 0, 0], ["Mg", "4c", 0.2226, 0.25, 0.4821], ["P", "4c", 0.4057, 0.25, 0.9165], ["O", "4c", 0.0478, 0.25, 0.7012], ["O", "4c", 0.3996, 0.25, 0.242], ["O", "8d", 0.1658, 0.5432, 0.2791]], "relaxed_in": "r²SCAN", "starting_structure": "a measured one from the Crystallography Open Database"}, "ground_state": {"method": "r²SCAN", "program": "dft", "energy_above_hull_meV_per_atom": 0, "magnetic_order": "none"}, "notes_on_the_results": {"notes": ["ε∞ is 2.58 and ε₀ is 7.13, and 1/ε∞ − 1/ε₀, as a mean over directions, is 0.247. The longitudinal polar modes that screen most lie between 43 and 144 meV. One mean stands for them only roughly.", "Electrons, at Γ: the conductivity mass is 0.52, and α uses ⟨√m⟩² = 0.52. Summed over the polar modes, α is 2.39, and with a mean phonon of 79 meV the length √(ħ/2mω) is 9.6 Å. The polaron is bound by 196 meV, and its mass is 0.83.", "Holes, at Γ: the conductivity mass is 2.9, and α uses ⟨√m⟩² = 3.2. Summed over the polar modes, α is 5.89, and with a mean phonon of 80 meV the length √(ħ/2mω) is 3.9 Å. The polaron is bound by 523 meV, and its mass is 29. With the band's anisotropy, the coupling is taken to add to the polaron's mass as α = 6.53 would in a round band. By direction and band, the masses run from about 1.8 to 6.0 or more, so one mass stands for them only roughly. The polaron's binding and mass count as no value, since so strongly coupled a carrier may well trap itself and hop, which a large polaron's model doesn't describe."]}, "run_times": {"this_property": ["r²SCAN DFPT Γ-point phonons, permittivity and Born charges with their ground state (28 atoms, 36 k-points, further k-points of its own for the field's response): 48 s on 16 vCPUs (AMD EPYC).", "r²SCAN single point with band energies (28 atoms, 36 k-points, bands at 56 k-points): 8 s on 16 vCPUs (AMD EPYC).", "Together these used 15 vCPU-minutes."]}}